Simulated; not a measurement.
{"formula": "Na2GaBS4", "space_group": "I-4", "property": "relaxed structure and formation energy", "method": {"name": "r²SCAN", "program": "dft", "known_error": "On compounds other than oxides and halides in our tests, it missed measured formation enthalpies by 0.06 eV per atom and volumes by 1.6% on average. Its competing phases and elements may have used any of our builds. Put on one zero, their energies agreed within 0.13 meV per atom in nine of ten, but about one magnetic run in fifty ended in another state."}, "notes": ["A learned potential took the relaxation's first steps, and DFT finished it. No distortion of lower symmetry was looked for, except any that an order of spins or orbitals brings, so the crystal may be unstable against one.", "The hull is built from a list of measured and predicted phases of these elements, in the same method. Most of those were relaxed by a learned potential and then loosely by DFT, which in a few left the potential's cell as it was.", "A label such as Na1 counts that element's sites, in the structure's order.", "Our list of phases has no other structure of this formula, so none was compared.", "The gap in r²SCAN is typically 20 to 30% too narrow, by our tests."], "structure": {"cell": {"a": 6.139, "c": 8.336}, "sites": [["Na", "2a", 0, 0, 0], ["Na", "2c", 0, 0.5, 0.25], ["Ga", "2b", 0, 0, 0.5], ["B", "2d", 0, 0.5, 0.75], ["S", "8g", 0.1641, 0.2821, 0.6316]], "relaxed_in": "r²SCAN", "before_relaxation": {"source": "a calculated one from the Alexandria database", "space_group": "I-4", "cell": {"a": 6.164, "c": 8.455}, "sites": [["Na", "2a", 0, 0, 0], ["Na", "2c", 0, 0.5, 0.25], ["Ga", "2b", 0, 0, 0.5], ["B", "2d", 0, 0.5, 0.75], ["S", "8g", 0.164, 0.2828, 0.6332]]}}, "values": {"formation_energy_eV_per_atom": -0.981, "energy_above_hull_meV_per_atom": 43, "cohesive_energy_eV_per_atom": 3.86, "band_gap_eV": 3.78, "gap_is_direct": true, "least_direct_gap_eV": 3.78, "density_g_per_cm3": 2.69, "volume_Å3_per_atom": 19.63, "magnetic_order": "none", "dimensions_of_bonding": 3, "is_polar": false, "nearest_neighbours_Å": {"B–S": 1.94, "Ga–S": 2.28, "Na–S": 2.69}, "neighbours": {"Na1": "4 S at 2.69 Å [NaS₄, with angles of 100 and 132°]", "Na2": "8 S (4 at 2.87 and 4 at 3.59 Å)", "Ga": "4 S at 2.28 Å [GaS₄ tetrahedron, angles 103 to 123°]", "B": "4 S at 1.94 Å", "S": "1 B at 1.94 Å, 1 Ga at 2.28 Å (B–S–Ga 122°) and 4 Na (2 at 2.69 to 2.87 and 2 at 3.59 to 3.67 Å)"}, "shortest_distances_of_other_pairs_Å": {"Na–Na": 3.71, "Na–Ga": 3.71}, "lowest_mixture_of_other_formulas": [{"formula": "NaGaS2", "space_group": "I-42d", "share_of_atoms": 0.5, "formation_energy_eV_per_atom": -1.134, "structure_is_by_analogy": true}, {"formula": "Na3B5S9", "space_group": "I4_1/acd", "share_of_atoms": 0.354, "formation_energy_eV_per_atom": -0.824, "structure_is_from": "the Materials Project"}, {"formula": "Na3BS3", "space_group": "C2/c", "share_of_atoms": 0.146, "formation_energy_eV_per_atom": -1.13, "structure_is_from": "the Materials Project"}], "energy_above_that_mixture_meV_per_atom": 43}, "notes_on_the_results": {"notes": ["Through its 4 S, Na1 shares edges with 4 Na, and corners with 4 Ga and 4 B. Through its 8 S, Na2 shares edges with 4 Na, 4 Ga and 2 B, and corners with 8 Na and 4 B. Through its 4 S, Ga shares edges with 4 Na, and corners with 4 Na and 4 B. Through its 4 S, B shares edges with 2 Na, and corners with 8 Na and 4 Ga.", "The formation energy is relative to bcc Na, α-Ga, α-rhombohedral B and orthorhombic S₈.", "No moments survive from a start with parallel spins.", "The band gap is direct, at Γ."]}, "run_times": {"relaxation_and_ground_state": ["The learned potential PET-MAD, first guess at the structure, which DFT may not use (8 atoms): 10 s on 4 vCPUs (AMD EPYC).", "r²SCAN single point, 2 runs (8 atoms): 12 s (4×4×4 k-mesh, spin-polarised) and 16 s (6×6×6 k-mesh) on 4 vCPUs (Intel Xeon).", "r²SCAN relaxation (8 atoms, 4×4×4 k-mesh, 5 steps): 14 s on 4 vCPUs (Intel Xeon).", "r²SCAN single point with band energies, 2 runs (8 atoms, 4×4×4 k-mesh): 7 s (bands at 3 k-points) and 21 s (bands at 75 k-points) on 4 vCPUs (Intel Xeon).", "Together these used 5.3 vCPU-minutes."]}}